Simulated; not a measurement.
{"material": "amorphous SiO₂/largely crystalline HfO₂ with an oxide layer of 75% Be and 25% Ga", "family": "dipole layers between amorphous silica and largely crystalline hafnia", "design": {"dopant": "Ga", "codopant": "Be", "share": 75}, "added_cations_1e14_per_cm2": {"Be": 5.44, "Ga": 1.81}, "method": "Learned potentials made this structure. NEP89 quenched the two films, and PET-MAD relaxed them, and then, with every mass set to 25 u, melted the middle of the stack at 5000 K, held it at 3200 K for 4.5 ps, cooled it to 1400 K in 9 ps and then to 100 K, and relaxed it. r²SCAN at 500 eV (PAW, Γ point, dipole correction) then relaxed it for up to 12 steps, towards 0.12 eV/Å. Atoms tagged 0 stayed where the potentials put them, and those tagged 2 moved as one body. The undoped stacks' and crystalline oxides' values were calculated beforehand in the DFT code, with the same PAW files. A threshold shift is the vacuum step of a blank, which is the same stack with a layer of HfO₂, less this stack's.", "check_against_measurements": "This method missed its check: for six elements, differences between mean shifts were 0.32 V off, where 0.25 was allowed and predicting no change gives 0.44. That supports a large change's direction, and not its size. The other quantities are unchecked. No measured shift was compared for Be. No measured shift was compared for Ga.", "limits": "There is no silicon channel, gate metal or fixed charge, and the layer was put at the interface by hand. The potentials have no explicit long-range electrostatics. PET-MAD's energies favour large dipoles more than r²SCAN's do, so it probably exaggerates differences between layers. The slab's free faces can set its gap. The melt's height is fixed by an assumed volume for each oxide, which the added thickness mostly repeats.", "note": "This is one small glass. Its step scatters from glass to glass by 0.6 to 1.2 V, depending on the layer, so only the mean of many is a prediction. A state's shares are as the DFT code divides it among the atoms, and another division would give other shares.", "zero_of_the_shifts": "The blank only adds HfO₂ to HfO₂, which should shift nothing, yet its vacuum step lies 0.26 ± 0.05 V from that of the stack with no layer, for an unknown cause. So the zero of these shifts is unsure by about that much, and those from the blank were mostly more negative than the measured ones.", "threshold_shift_of_all_cells_V": {"mean": 0.144, "standard_error": 0.078, "cells": 127, "mean_from_the_stack_with_no_layer": 0.412}, "r2SCAN": {"vacuum_step_hafnia_less_silica_eV": -2.144, "slab_gap_eV": 2.979, "highest_filled_state_shares": {"O": 0.92, "Si": 0.01, "Hf": 0.0, "Ga": 0.03, "Be": 0.03}, "lowest_empty_state_shares": {"O": 0.39, "Si": 0.0, "Hf": 0.6, "Ga": 0.0, "Be": 0.0}, "threshold_shift_V": 0.849, "largest_force_left_eV_per_angstrom": 0.07, "dopants": {"Be": {"effective_coordination_number": 2.82, "oxygen_bond_angstrom": 1.561, "share_of_its_oxygens_on_Si": 0.65, "share_of_its_oxygens_on_Hf": 0.35}, "Ga": {"effective_coordination_number": 3.79, "oxygen_bond_angstrom": 1.844, "share_of_its_oxygens_on_Si": 0.25, "share_of_its_oxygens_on_Hf": 0.62}}, "Si_O_Si_bridges": 40, "oxygens_on_one_Si": 15, "O_O_bonds": 0}, "structure_from_the_learned_potentials": {"cell_angstrom": [10.5, 10.5, 28.0], "elements": "O O Si O O O O Si O O O Si O O O Si O Si Si O O O O O O O Si O Si Si O O O Si O O Si O Si O Si O O O O Si O O Si O Si O O O O Si O O Si O O Si Si O O Si Si O Si Si O O O O Hf O O O O O O O O O Hf Hf O Hf Hf O O Hf O Hf O O O Hf O Hf Hf O O O O O O Hf Hf O O O Hf Hf O O Hf O Hf O O Hf O O O Hf O O O O Hf Hf O Hf O O O Hf O O O O Hf Hf O O O O Ga O Be Ga O O O O Be Be Be Be Be", "tags": "10001001100001100100101100100110101011111001100111110011100001001111001122121112221222121112211211212121222122111212121122221221111222112111212111111111111111111", "positions_angstrom": [[6.397, 9.147, 9.958], [10.329, 9.98, 5.54], [3.38, 1.358, 6.243], [6.757, 5.049, 8.437], [0.732, 9.111, 9.944], [6.169, 8.656, 5.74], [4.841, 9.188, 7.922], [3.557, 9.337, 12.027], [5.551, 5.57, 13.775], [3.032, 5.545, 5.315], [8.821, 7.913, 5.616], [7.364, 7.682, 6.283], [7.902, 3.769, 6.468], [8.325, 7.586, 10.34], [7.622, 4.255, 12.829], [0.332, 0.782, 6.358], [10.494, 8.426, 7.648], [4.168, 2.072, 9.252], [10.331, 9.633, 8.738], [9.469, 2.91, 8.464], [9.645, 3.368, 11.163], [4.723, 3.605, 9.064], [3.897, 9.494, 10.454], [3.299, 0.408, 12.708], [10.488, 4.592, 6.76], [1.016, 7.548, 5.349], [10.119, 3.616, 9.732], [3.54, 8.05, 5.977], [9.413, 3.357, 6.904], [6.525, 5.458, 12.482], [7.854, 1.7, 12.453], [0.295, 0.471, 7.962], [3.109, 1.919, 10.417], [10.304, 8.426, 6.018], [4.625, 8.611, 12.933], [1.853, 0.997, 5.923], [0.594, 9.024, 11.57], [5.875, 5.306, 11.017], [2.665, 0.345, 14.297], [9.414, 3.403, 14.992], [2.815, 3.313, 14.164], [9.912, 2.078, 6.036], [6.963, 6.157, 5.98], [7.153, 3.199, 10.308], [0.794, 4.611, 9.263], [3.625, 4.202, 6.081], [1.872, 6.428, 7.48], [2.07, 8.698, 12.122], [7.713, 8.604, 9.255], [5.352, 0.945, 9.426], [6.123, 4.237, 9.731], [10.351, 10.394, 11.917], [3.558, 1.579, 7.85], [3.666, 2.724, 5.392], [6.872, 3.371, 15.149], [5.067, 9.856, 9.403], [2.934, 1.825, 14.915], [4.324, 0.111, 5.776], [2.386, 6.914, 5.997], [5.187, 4.408, 6.449], [7.48, 7.823, 7.883], [8.551, 7.834, 11.909], [4.714, 9.126, 6.321], [2.556, 3.998, 7.305], [10.168, 7.73, 12.053], [4.603, 5.644, 15.124], [8.045, 4.227, 14.45], [3.617, 4.35, 15.164], [6.7, 4.818, 6.826], [1.29, 4.928, 7.716], [7.512, 6.789, 12.637], [8.763, 9.824, 9.084], [6.417, 5.716, 22.621], [1.167, 8.47, 20.86], [9.83, 3.314, 17.428], [1.158, 5.742, 20.669], [8.374, 5.759, 14.804], [2.854, 9.878, 18.897], [6.219, 8.382, 15.319], [4.67, 8.471, 20.848], [4.669, 0.496, 20.663], [6.417, 0.465, 22.616], [8.147, 7.378, 16.905], [2.914, 5.717, 22.614], [9.919, 9.589, 21.158], [8.165, 1.752, 22.253], [2.912, 4.866, 18.581], [8.166, 7.001, 22.25], [1.174, 0.805, 18.584], [2.906, 1.914, 18.972], [1.044, 10.052, 16.982], [4.667, 1.754, 22.247], [4.665, 3.22, 20.858], [4.714, 0.925, 18.602], [6.345, 4.59, 18.974], [9.916, 8.154, 22.685], [9.181, 0.582, 14.686], [8.176, 0.696, 18.572], [6.414, 8.157, 22.672], [4.841, 5.948, 18.526], [4.666, 7.006, 22.242], [1.147, 10.467, 14.267], [6.414, 2.906, 22.682], [6.529, 1.915, 18.619], [1.162, 3.217, 20.857], [9.914, 5.712, 22.621], [8.172, 8.466, 20.86], [9.958, 8.626, 17.354], [9.912, 4.336, 21.15], [9.913, 2.904, 22.678], [8.13, 9.79, 17.184], [9.981, 4.57, 19.035], [8.149, 6.035, 18.546], [2.913, 4.338, 21.15], [9.953, 9.849, 19.031], [2.92, 8.156, 22.671], [2.95, 8.96, 16.999], [9.92, 0.464, 22.629], [8.031, 7.719, 14.79], [9.89, 7.089, 18.733], [2.914, 2.906, 22.677], [2.92, 9.589, 21.146], [8.172, 0.49, 20.672], [4.668, 5.741, 20.665], [0.489, 4.916, 16.627], [1.165, 1.753, 22.249], [2.921, 0.465, 22.614], [1.218, 2.471, 17.179], [4.304, 7.686, 17.786], [6.418, 9.921, 19.083], [6.484, 3.383, 17.128], [6.416, 4.338, 21.152], [8.163, 3.213, 20.858], [1.163, 7.003, 22.249], [8.319, 1.988, 16.826], [8.182, 4.555, 17.239], [8.164, 5.741, 20.668], [1.011, 5.884, 18.35], [4.582, 2.634, 17.231], [6.486, 7.16, 18.807], [1.162, 0.494, 20.668], [4.81, 10.125, 17.124], [6.423, 9.589, 21.147], [6.33, 8.686, 17.388], [9.878, 1.864, 18.85], [8.151, 9.041, 12.953], [5.394, 5.326, 16.603], [1.33, 3.883, 14.154], [8.862, 0.35, 12.84], [3.441, 9.623, 15.08], [10.361, 10.085, 14.895], [2.881, 3.184, 17.564], [1.469, 7.544, 17.362], [3.453, 3.126, 12.729], [3.921, 7.089, 15.161], [9.807, 8.624, 15.289], [8.736, 1.868, 15.295], [4.57, 8.398, 14.468], [3.308, 1.896, 11.893], [0.346, 4.287, 15.135], [8.037, 2.892, 11.552]]}, "structure_after_r2SCAN": {"cell_angstrom": [10.5, 10.5, 28.0], "elements": "O O Si O O O O Si O O O Si O O O Si O Si Si O O O O O O O Si O Si Si O O O Si O O Si O Si O Si O O O O Si O O Si O Si O O O O Si O O Si O O Si Si O O Si Si O Si Si O O O O Hf O O O O O O O O O Hf Hf O Hf Hf O O Hf O Hf O O O Hf O Hf Hf O O O O O O Hf Hf O O O Hf Hf O O Hf O Hf O O Hf O O O Hf O O O O Hf Hf O Hf O O O Hf O O O O Hf Hf O O O O Ga O Be Ga O O O O Be Be Be Be Be", "tags": "10001001100001100100101100100110101011111001100111110011100001001111001122121112221222121112211211212121222122111212121122221221111222112111212111111111111111111", "positions_angstrom": [[6.401, 9.137, 9.963], [10.329, 9.98, 5.54], [3.38, 1.358, 6.243], [6.757, 5.049, 8.437], [0.737, 9.096, 9.938], [6.169, 8.656, 5.74], [4.841, 9.188, 7.922], [3.559, 9.268, 12.004], [5.575, 5.487, 13.771], [3.032, 5.545, 5.315], [8.821, 7.913, 5.616], [7.364, 7.682, 6.283], [7.902, 3.769, 6.468], [8.307, 7.545, 10.32], [7.652, 4.208, 12.802], [0.332, 0.782, 6.358], [10.494, 8.426, 7.648], [4.182, 2.062, 9.247], [10.331, 9.633, 8.738], [9.469, 2.91, 8.464], [9.644, 3.341, 11.155], [4.723, 3.605, 9.064], [3.904, 9.464, 10.442], [3.325, 0.334, 12.698], [10.488, 4.592, 6.76], [1.016, 7.548, 5.349], [10.123, 3.609, 9.729], [3.54, 8.05, 5.977], [9.413, 3.357, 6.904], [6.541, 5.394, 12.472], [7.816, 1.644, 12.373], [0.295, 0.471, 7.962], [3.145, 1.887, 10.429], [10.304, 8.426, 6.018], [4.616, 8.505, 12.898], [1.853, 0.997, 5.923], [0.593, 8.957, 11.554], [5.875, 5.275, 11.015], [2.698, 0.274, 14.281], [9.466, 3.342, 14.941], [2.889, 3.217, 14.155], [9.912, 2.078, 6.036], [6.963, 6.157, 5.98], [7.155, 3.181, 10.27], [0.793, 4.603, 9.261], [3.625, 4.202, 6.081], [1.872, 6.428, 7.48], [2.069, 8.638, 12.109], [7.713, 8.595, 9.254], [5.367, 0.932, 9.408], [6.124, 4.226, 9.715], [10.339, 10.306, 11.947], [3.558, 1.579, 7.85], [3.666, 2.724, 5.392], [6.947, 3.291, 15.116], [5.076, 9.845, 9.398], [3.002, 1.739, 14.92], [4.324, 0.111, 5.776], [2.386, 6.914, 5.997], [5.187, 4.408, 6.449], [7.48, 7.823, 7.883], [8.549, 7.774, 11.884], [4.714, 9.126, 6.321], [2.556, 3.998, 7.305], [10.164, 7.656, 12.025], [4.633, 5.565, 15.116], [8.096, 4.174, 14.407], [3.648, 4.269, 15.184], [6.7, 4.818, 6.826], [1.29, 4.928, 7.716], [7.524, 6.727, 12.626], [8.767, 9.815, 9.108], [6.484, 5.664, 22.573], [1.234, 8.418, 20.812], [9.893, 3.249, 17.374], [1.225, 5.691, 20.621], [8.431, 5.7, 14.774], [2.925, 9.809, 18.87], [6.241, 8.294, 15.29], [4.737, 8.42, 20.8], [4.736, 0.445, 20.616], [6.484, 0.414, 22.568], [8.191, 7.313, 16.86], [2.981, 5.666, 22.567], [9.986, 9.538, 21.11], [8.232, 1.701, 22.205], [2.973, 4.792, 18.547], [8.232, 6.95, 22.202], [1.24, 0.75, 18.544], [2.974, 1.849, 18.932], [1.125, 9.987, 16.964], [4.734, 1.703, 22.199], [4.732, 3.169, 20.81], [4.781, 0.858, 18.558], [6.414, 4.532, 18.932], [9.983, 8.103, 22.637], [9.171, 0.54, 14.617], [8.24, 0.63, 18.52], [6.481, 8.106, 22.624], [4.902, 5.884, 18.488], [4.733, 6.955, 22.194], [1.175, 10.436, 14.267], [6.481, 2.855, 22.634], [6.598, 1.852, 18.589], [1.229, 3.166, 20.809], [9.98, 5.661, 22.573], [8.239, 8.415, 20.812], [10.03, 8.564, 17.298], [9.979, 4.285, 21.102], [9.98, 2.853, 22.63], [8.181, 9.725, 17.137], [10.057, 4.504, 18.982], [8.21, 5.979, 18.49], [2.98, 4.286, 21.102], [10.011, 9.783, 18.981], [2.987, 8.105, 22.624], [3.003, 8.884, 16.964], [9.987, 0.413, 22.582], [8.056, 7.656, 14.751], [9.955, 7.02, 18.663], [2.981, 2.854, 22.63], [2.986, 9.538, 21.099], [8.239, 0.439, 20.624], [4.734, 5.69, 20.617], [0.548, 4.848, 16.56], [1.232, 1.702, 22.202], [2.988, 0.414, 22.566], [1.287, 2.423, 17.154], [4.352, 7.615, 17.77], [6.476, 9.862, 19.038], [6.556, 3.305, 17.093], [6.483, 4.287, 21.104], [8.23, 3.162, 20.81], [1.23, 6.952, 22.201], [8.375, 1.921, 16.788], [8.244, 4.488, 17.202], [8.231, 5.69, 20.621], [1.072, 5.81, 18.278], [4.657, 2.567, 17.202], [6.545, 7.096, 18.766], [1.229, 0.443, 20.621], [4.861, 10.061, 17.082], [6.49, 9.538, 21.099], [6.383, 8.621, 17.354], [9.942, 1.802, 18.803], [8.138, 8.978, 12.929], [5.454, 5.259, 16.572], [1.399, 3.768, 14.11], [8.81, 0.299, 12.779], [3.465, 9.535, 15.047], [10.345, 10.036, 14.775], [2.957, 3.119, 17.514], [1.523, 7.47, 17.305], [3.593, 3.034, 12.753], [3.939, 7.004, 15.152], [9.836, 8.586, 15.238], [8.745, 1.821, 15.244], [4.571, 8.305, 14.43], [3.377, 1.826, 11.896], [0.401, 4.207, 15.067], [8.048, 2.834, 11.483]]}, "run_times": ["melt and quench of 2 cells with the learned potential PET-MAD, 64 runs (161 atoms): 1,880 to 5,848 s each on 4 vCPUs (AMD EPYC, Intel Xeon).", "r²SCAN relaxation, 127 runs (161 atoms): 128 to 845 s each on 16 vCPUs (AMD EPYC, Intel Xeon).", "HSE06 single point, 4 runs (161 atoms): 317 to 617 s each on 16 vCPUs (AMD EPYC)."]}